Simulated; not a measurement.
{"formula": "Ca2NiSi3", "space_group": "Fmmm", "property": "relaxed structure and formation energy", "method": {"name": "r²SCAN", "program": "dft", "known_error": "On alloys and other crystals with few anions or none in our tests, it missed measured formation enthalpies by 0.05 eV per atom and volumes by 1.5% on average. Its competing phases and elements may have used one too. Put on one zero, their energies agreed within 0.13 meV per atom in nine of ten, but about one magnetic run in fifty ended in another state."}, "notes": ["A learned potential took the relaxation's first steps, and DFT finished it. No distortion of lower symmetry was looked for, except any that an order of spins or orbitals brings, so the crystal may be unstable against one.", "The hull is built from a list of measured and predicted phases of these elements, in the same method. Most of those were relaxed by a learned potential and then loosely by DFT, which in a few left the potential's cell as it was.", "In our tests the cohesive energies of 22 transition metals missed by 0.4 eV per atom on average, and a compound carries its elements' errors in proportion.", "The states at the Fermi level are averaged over about 0.1 eV.", "A label such as Ca1 counts that element's sites, in the structure's order.", "The formation energy is relative to fcc Ca, ferromagnetic fcc Ni and diamond Si."], "values": {"formation_energy_eV_per_atom": -0.604, "energy_above_hull_meV_per_atom": 8, "cohesive_energy_eV_per_atom": 4.41, "band_gap_eV": 0.0, "states_at_fermi_level_per_eV_per_atom": 0.37, "unenhanced_sommerfeld_coefficient_mJ_per_K2_per_mol_of_atoms": 0.87, "density_g_per_cm3": 3.11, "volume_Å3_per_atom": 19.85, "magnetic_order": "none", "dimensions_of_bonding": 3, "is_polar": false, "nearest_neighbours_Å": {"Ni–Si": 2.22, "Ca–Si": 3.13}, "neighbours": {"Ca1": "8 Si (4 at 3.13 and 4 at 3.14 Å) and 4 Ni at 3.16 Å", "Ca2": "10 Si (4 at 3.13 and 6 at 3.22 Å) and 2 Ni at 3.16 Å", "Ni": "3 Si at 2.22 Å and 6 Ca at 3.16 Å", "Si1": "1 Ni at 2.22 Å, 2 Si at 2.37 Å and 6 Ca (4 at 3.14 and 2 at 3.22 Å)", "Si2": "1 Ni at 2.22 Å, 2 Si at 2.37 Å and 6 Ca (4 at 3.13 and 2 at 3.22 Å)"}, "shortest_distances_of_other_pairs_Å": {"Ca–Ca": 3.98}, "lowest_mixture_of_other_formulas": [{"formula": "CaNiSi2", "space_group": "Cmcm", "share_of_atoms": 0.667, "formation_energy_eV_per_atom": -0.613, "structure_is_by_analogy": true}, {"formula": "CaSi", "space_group": "Cmcm", "share_of_atoms": 0.333, "formation_energy_eV_per_atom": -0.609, "structure_is_from": "the Materials Project"}], "energy_above_that_mixture_meV_per_atom": 8}, "structure": {"cell": {"a": 7.957, "b": 8.69, "c": 13.783}, "sites": [["Ca", "8f", 0.25, 0.25, 0.25], ["Ca", "8h", 0, 0.2498, 0], ["Ni", "8i", 0, 0, 0.1669], ["Si", "8i", 0, 0, 0.3282], ["Si", "16n", 0.2418, 0, 0.0861]], "relaxed_in": "r²SCAN", "before_relaxation": {"source": "a calculated one from the Alexandria database", "space_group": "Fmmm", "cell": {"a": 7.999, "b": 8.68, "c": 13.869}, "sites": [["Ca", "8f", 0.25, 0.25, 0.25], ["Ca", "8h", 0, 0.2501, 0], ["Ni", "8i", 0, 0, 0.1671], ["Si", "8i", 0, 0, 0.3288], ["Si", "16n", 0.2424, 0, 0.0856]]}}, "notes_on_the_results": {"notes": ["Learned potentials relaxed some other structures of this formula and put them higher, and DFT didn't calculate them. The nearest is in space group P-6m2, and is estimated to lie about 165 meV per atom higher.", "The relaxed crystal is itself among the listed phases, one from Alexandria.", "No lower state came from starting with parallel or opposed spins."]}, "run_times": {"relaxation_and_ground_state": ["The learned potential PET-OMat, first guess at the structure, which DFT may not use (12 atoms): 7 s on 4 vCPUs (Intel Xeon).", "r²SCAN single point, 6 runs (12 atoms): from 11 s (144 k-points, light settings) to 24 s (144 k-points, spin-polarised, light settings) on 4 vCPUs (AMD EPYC), summing to 1.7 min.", "r²SCAN single point, 5 runs: from 10 s (12 atoms, 400 k-points) to 12 s (24 atoms, 72 k-points, spin-polarised, light settings) on 16 vCPUs (AMD EPYC), summing to 56 s.", "r²SCAN relaxation (12 atoms, 189 k-points, 6 steps): 13 s on 16 vCPUs (AMD EPYC).", "r²SCAN single point with band energies (12 atoms, 180 k-points, bands at 193 k-points): 18 s on 16 vCPUs (AMD EPYC).", "Together these used 31 vCPU-minutes."]}}